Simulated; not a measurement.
{"material": "amorphous As₅₁Sb₉S₄₀", "family": "chalcogenide glasses", "design": {"Ge": 0, "As": 51, "Sb": 9, "Si": 0, "Ga": 0, "chalcogens": {"S": 100}}, "nominal_atomic_percent": {"As": 51, "Sb": 9, "S": 40.0}, "method": "One small cell of this glass, which a learned potential quenched from the melt. r²SCAN-D3 in the DFT code relaxed the atoms without spin, in a cell whose volume the potential had set, and HSE06 was run on the result. A gap lies between a cell's highest filled and lowest empty levels at Γ. The gap without tail states leaves about four orbitals per hundred atoms out of each band. The formation energy is from the elements' crystals, with no correction. The quench is many orders of magnitude faster than any real melt's, and the glass has no hydrogen or pores, so a deposited film may be denser or lighter. This composition may crystallise or unmix when it is really melted. In tests r²SCAN-D3 lowered the potential's resting cells by 20 to 75 meV/atom, so the potential's structures are approximate. No glass with Sb and without Ge was compared with measurements. In such selenides this potential has given Sb four Se at 2.72 Å, where measured Ge–Ga–Sb–Se glasses have three at 2.58 Å, so this network may be its artefact.", "check_against_measurements": "None of these values has been checked against measurements.", "atoms_in_the_cell": {"As": 41, "S": 32, "Sb": 7}, "shows_crystalline_order": false, "formation_energy_ev_per_atom": -0.018, "r2scan_gap_ev": 1.108, "r2scan_gap_without_tail_states_ev": 1.711, "hse06_gap_ev": 1.532, "hse06_gap_without_tail_states_ev": 2.185, "relaxation": {"converged": true, "steps": 20, "energy_change_ev": -3.441, "largest_force_left_ev_per_angstrom": 0.051}, "structure_from_the_learned_potential": {"cubic_cell_side_angstrom": 13.063, "positions_angstrom": {"As": [[2.682, 10.031, 0.412], [8.085, 7.622, 4.059], [9.677, 11.725, 10.294], [10.025, 5.04, 6.373], [10.994, 0.112, 8.767], [11.354, 12.34, 11.987], [1.205, 6.792, 1.142], [2.975, 3.032, 5.872], [0.198, 11.05, 11.052], [6.861, 12.46, 5.538], [2.052, 9.655, 6.518], [6.151, 0.347, 2.525], [2.448, 5.434, 11.321], [0.965, 4.372, 6.553], [2.399, 2.853, 0.154], [6.883, 12.946, 8.003], [6.036, 6.009, 10.831], [2.942, 12.029, 6.329], [9.684, 2.237, 11.952], [0.996, 7.007, 3.662], [12.792, 9.97, 7.453], [8.263, 0.707, 10.578], [11.708, 1.431, 10.784], [9.86, 11.119, 1.578], [6.104, 2.303, 12.557], [4.864, 11.074, 5.007], [0.387, 4.638, 4.107], [7.813, 8.57, 0.358], [10.876, 7.726, 1.045], [7.572, 8.124, 6.484], [0.176, 12.01, 8.755], [3.376, 6.303, 3.72], [4.76, 7.736, 12.671], [0.544, 3.951, 11.996], [8.985, 4.243, 10.55], [3.715, 2.174, 11.23], [6.315, 9.38, 11.601], [10.262, 6.417, 4.285], [2.703, 3.932, 3.545], [5.975, 1.533, 4.723], [1.545, 12.869, 12.178]], "S": [[6.593, 5.961, 3.996], [4.721, 4.177, 6.615], [4.332, 12.145, 3.073], [6.682, 0.165, 12.066], [4.972, 1.939, 1.423], [11.593, 6.327, 7.347], [7.768, 5.41, 12.155], [2.004, 0.902, 10.247], [10.528, 9.263, 2.722], [5.038, 1.017, 8.484], [12.908, 8.481, 0.467], [4.404, 9.034, 1.505], [0.566, 10.807, 3.662], [9.513, 12.42, 3.417], [12.575, 0.767, 1.795], [7.911, 2.687, 4.734], [7.669, 10.577, 1.399], [3.624, 4.778, 0.121], [3.028, 9.211, 8.448], [9.319, 9.266, 7.128], [9.973, 4.798, 2.74], [6.833, 7.917, 9.954], [10.826, 5.409, 10.665], [3.587, 11.903, 12.515], [1.781, 6.356, 7.168], [2.956, 8.675, 11.65], [3.344, 3.934, 9.866], [6.121, 10.9, 8.556], [9.829, 8.805, 12.384], [12.421, 0.535, 5.326], [12.893, 5.004, 0.818], [8.249, 6.047, 7.526]], "Sb": [[4.08, 6.533, 6.329], [10.884, 1.452, 3.4], [3.81, 11.746, 8.874], [10.037, 7.379, 8.937], [7.608, 4.104, 2.709], [11.755, 11.116, 5.19], [1.144, 0.124, 3.533]]}}, "structure_relaxed_by_dft": {"cubic_cell_side_angstrom": 13.063, "positions_angstrom": {"As": [[3.517, 9.684, 0.617], [7.947, 7.667, 4.124], [9.51, 11.411, 10.221], [9.934, 5.073, 6.196], [10.687, 12.699, 8.419], [11.229, 12.326, 11.746], [1.297, 6.738, 1.876], [2.977, 3.125, 6.465], [12.88, 10.746, 10.784], [6.621, 12.023, 4.642], [2.124, 9.709, 6.64], [5.744, 0.104, 1.925], [1.944, 5.282, 11.593], [0.92, 4.384, 7.183], [2.276, 2.856, 0.762], [7.091, 12.558, 7.076], [6.26, 6.154, 10.553], [2.808, 12.045, 6.14], [9.371, 1.919, 11.395], [0.876, 6.971, 4.342], [12.77, 9.777, 7.162], [8.008, 0.342, 10.057], [11.438, 1.24, 10.227], [10.581, 11.641, 1.862], [5.647, 1.859, 11.695], [4.323, 11.072, 4.41], [0.371, 4.593, 4.731], [8.43, 9.136, 0.651], [11.256, 8.115, 1.571], [7.736, 8.441, 6.514], [13.007, 11.806, 8.559], [3.336, 6.433, 4.339], [5.754, 7.264, 12.755], [0.243, 3.827, 12.74], [8.686, 3.853, 9.982], [3.032, 1.981, 11.574], [6.81, 9.281, 11.862], [10.017, 6.298, 4.041], [2.755, 4.002, 4.15], [5.656, 1.198, 4.205], [1.434, 12.055, 12.218]], "S": [[6.666, 5.925, 4.772], [4.692, 4.319, 7.181], [3.656, 12.303, 2.528], [6.293, 12.817, 11.507], [5.393, 2.095, 0.895], [11.548, 6.508, 6.813], [7.615, 4.798, 11.758], [1.636, 0.563, 10.603], [10.545, 9.711, 3.235], [5.58, 1.046, 7.487], [0.298, 8.65, 1.133], [5.587, 9.75, 1.304], [0.563, 11.291, 3.641], [9.636, 0.103, 3.231], [12.889, 1.396, 2.106], [7.511, 2.489, 4.249], [8.518, 11.378, 0.955], [3.396, 4.757, 0.203], [2.739, 9.801, 8.79], [9.374, 9.743, 6.9], [9.234, 4.981, 2.387], [7.618, 7.917, 10.058], [10.652, 4.961, 10.013], [3.532, 11.265, 11.979], [1.776, 6.325, 7.909], [3.678, 7.921, 12.188], [2.699, 3.674, 10.155], [6.069, 10.8, 8.092], [10.463, 8.942, 12.683], [12.498, 0.97, 5.664], [12.751, 5.169, 1.413], [8.352, 6.232, 7.451]], "Sb": [[3.986, 6.653, 6.92], [11.205, 1.989, 3.721], [4.044, 12.099, 8.55], [10.231, 7.162, 8.888], [6.877, 4.409, 2.848], [11.687, 11.304, 5.23], [1.361, 0.525, 4.048]]}}, "run_times": ["a learned potential's quench at 0.5 K/ps in LAMMPS, 4 melts to a run, 4 runs (400 atoms): 4,849 to 6,489 s each on 4 vCPUs (AMD EPYC, Intel Xeon).", "a learned potential's quench of 6 small cells in LAMMPS (80 atoms): 263 s on 4 vCPUs (AMD EPYC).", "r²SCAN-D3 relaxation, 6 runs (80 atoms): 109 to 241 s each on 16 vCPUs (AMD EPYC, Intel Xeon).", "r²SCAN-D3 single point, 6 runs (80 atoms): 8 to 30 s each on 16 vCPUs (AMD EPYC, Intel Xeon).", "HSE06 single point, 6 runs (80 atoms): 31 to 99 s each on 16 vCPUs (Intel Xeon)."]}